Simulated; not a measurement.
{"formula": "HfMoO4", "space_group": "I4_1/amd", "property": "magnetic ground state among collinear orders", "method": {"name": "r²SCAN+U (U = 2.7 eV on Mo)", "program": "dft", "known_error": "On oxides and halides with a U in our tests, it told rightly whether a magnet has a net moment or is an antiferromagnet in 158 of 184, missed measured ordered moments by 0.3 μB on average, and gave an order to 10 of 11 that really have none. Its competing phases and elements may have used any of our builds. Put on one zero, their energies agreed within 0.13 meV per atom in nine of ten, but about one magnetic run in fifty ended in another state."}, "notes": ["The moments are spins alone, and a site's is that within a sphere whose radius is about 0.4 of its atom's shortest bond. That holds only a third to three quarters of a 4d or 5d ion's spin.", "The values with spin–orbit coupling rest on a further run, with no atom moved and the spins started along c. All the others leave it out.", "The gap in r²SCAN+U may be too narrow, but a U on Mo or W can also open a gap in a crystal that is really a metal."], "caution": "Some of these results are doubtful; see the notes after them.", "values": {"magnetic_order": "ferromagnetic", "kind_of_order_is_decided_in_this_method": true, "net_moment_μB_per_formula_unit": 2.0, "magnetisation_T": 0.37, "site_moments_μB": {"Mo": 1.31}, "with_spin_orbit": {"sizes_of_spin_moments_μB": {"Mo": 1.31}, "net_spin_moment_μB_per_formula_unit": 2.0}, "without_it_on_the_same_k_points": {"sizes_of_spin_moments_μB": {"Mo": 1.31}, "net_spin_moment_μB_per_formula_unit": 2.0}, "list_of_orders": [{"order": "parallel spins", "energy_meV_per_magnetic_atom": 0}, {"order": "spins opposed in 1/4 of the Mo–Mo pairs at 3.54 Å and half at 5.00 Å", "energy_meV_per_magnetic_atom": 1.9}, {"order": "spins opposed in half of the Mo–Mo pairs at 3.54 Å and all at 5.00 Å", "energy_meV_per_magnetic_atom": 6.7}, {"order": "spins opposed in half of the Mo–Mo pairs at 3.54 Å and none at 5.00 Å", "energy_meV_per_magnetic_atom": 9.5}, {"order": "spins opposed in all of the Mo–Mo pairs at 3.54 Å and none at 5.00 Å", "energy_meV_per_magnetic_atom": 21}]}, "structure": {"origin_choice": 2, "cell": {"a": 5.002, "c": 10.005}, "sites": [["Hf", "4a", 0, 0.75, 0.125], ["Mo", "4b", 0, 0.25, 0.375], ["O", "16f", 0.2544, 0, 0]], "relaxed_in": "r²SCAN+U (U = 2.7 eV on Mo)", "starting_structure": "a calculated one from the Alexandria database"}, "ground_state": {"method": "r²SCAN+U", "program": "dft", "energy_above_hull_meV_per_atom": 50}, "notes_on_the_results": {"notes": ["By their coarse meshes of k-points, the list's energies can be several meV off.", "This is the lowest state found from seven collinear starts. The list's distances and energies, per Mo, are from rougher runs with fewer k-points, on the structure relaxed from parallel spins. With the full k-points, and relaxed only where that promised a gain, the best other state lies 1.9 meV per Mo higher. The gap depends on the magnetic order: on the k-points of the final runs in r²SCAN+U, an order with opposed spins at +1.9 meV per Mo has a gap about 0.4 eV wider than the given order's. The list leaves out further states, from +13.3 up.", "The electrons with a U may settle in several states, and this is the lowest that a search found in this cell.", "A U works against bonds between atoms of Mo or W, and favours moments in their place. In our tests the U stretched the Mo–Mo pairs of four halides 0.6 to 0.7 Å beyond their measured lengths, which r²SCAN alone missed by 0.2 to 0.3. It stretched two other crystals' by 0.2, and left several as they were. In this crystal, atoms of Mo or W have moments, and their polyhedra share edges or faces. Not all such neighbours really bond. But if these do, their moments, their couplings and the gap may be false, and a form with shorter bonds may be more stable. An oxide may also seem much more stable than it is: of 36 with such moments, the U lowered the energy above the hull in 28, and by over 100 meV per atom in 11."]}}